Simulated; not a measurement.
{"material": "amorphous Ta₆₄Si₁₈Hf₁₂Ti₆ oxide", "family": "amorphous high-κ oxides", "design": {"base": "Ta", "second": "Hf", "second_percent": 12, "third": "Ti", "third_percent": 6, "fourth": "Si", "fourth_percent": 18, "nitrogen": 0}, "nominal_atomic_percent": {"Hf": 3.61, "O": 69.88, "Si": 5.42, "Ta": 19.28, "Ti": 1.81}, "method": "One cell of this glass, which learned potentials quenched from the melt and DFT then relaxed. One cell's values scatter about the glass's. Springs kept the hot anions from pairing. So fast a quench leaves more disorder than a real glass has, and the composition may really crystallise or unmix. VASP then calculated the cells in r²SCAN+rVV10 at one k-point, without spin. A cell counts as relaxed if no force is over 0.15 eV/Å. A learned potential proposes how the ions follow a strain or a field, and directions in which it slides are pinned. That can leave one cell's modulus a fifth too high. The moduli are Voigt's averages, an upper bound. Neighbours are counted within 1.32 times the cation's usual distance to its three nearest anions, and their means are over the cations. The mean bond length averages each kind of bond's median. The formation energy is from the elements' crystals and molecules, whose runs had their own cutoff and k-meshes, with no correction. The electrons' responses are plain r²SCAN's. The spectrum is of independent electrons on a finer mesh, with the empty bands raised by HSE06's shift. Tauc's line is fitted where α is 30,000 to 200,000 per cm, and no gap is given where it ends well below the cells' lowest transitions. The index is at 633 nm, from ε∞ in a finite field, with that spectrum's dispersion.", "check_against_measurements": {"summary": "Against measurements on dense films and bulk glasses of oxides and oxynitrides, this method's mean error, and its root-mean-square error in a change, were: density 1% low and 5% (45 cases); Young's modulus 18% low and 21% (29 cases); index 1% high and 3% (34 cases); dielectric constant κ 3% low and 37% (76 cases); Tauc gap 13% low and 23% (31 cases, and 1 with no value). Over amorphous materials of all sorts, they were 1% high and 2% for 50 bond lengths, and 1% high and 13% for 53 coordination numbers. No formation energy or thermal conductivity was compared.", "properties": {"density": {"bar": "met", "least_change_taken_as_resolved": "12%"}, "Young's modulus": {"bar": "missed, with an error in a change of 21% (23% among films), against a bar of 11% and 64% for predicting no change", "least_change_taken_as_resolved": "26%"}, "refractive index": {"bar": "missed, with an error in a change of 4.1% among films, against a bar of 3.5% and 19% for predicting no change", "least_change_taken_as_resolved": "7%"}, "dielectric constant κ": {"bar": "missed, with an error in a change of 37% (45% among films), against a bar of 15% and 90% for predicting no change", "least_change_taken_as_resolved": "57%"}, "Tauc gap": {"bar": "missed, with an error in a change of 23%, against a bar of 9% and 39% for predicting no change", "least_change_taken_as_resolved": "26%"}, "mean bond length": {"bar": "missed, with an error in a change of 2.7% among films, against a bar of 2% and 22% for predicting no change", "least_change_taken_as_resolved": "4%"}, "mean coordination number": {"bar": "missed, with an error in a change of 13% (15% among films), against a bar of 10% and 69% for predicting no change", "least_change_taken_as_resolved": "17%"}}}, "atoms_in_the_cell": {"Hf": 3, "O": 72, "Si": 6, "Ta": 20, "Ti": 2}, "density_g_per_cm3": 6.255, "youngs_modulus_gpa": 81.885, "mean_coordination": 5.226, "mean_bond_length_angstrom": 1.912, "formation_energy_ev_per_atom": -3.074, "bulk_modulus_gpa": 60.8, "shear_modulus_gpa": 32.098, "failures": [], "structure_from_the_learned_potential": {"cubic_cell_side_angstrom": 11.425, "positions_angstrom": {"Hf": [[6.425, 1.26, 6.839], [4.755, 6.274, 3.6], [1.894, 9.027, 7.084]], "O": [[8.728, 3.945, 3.254], [1.998, 9.469, 8.997], [1.993, 11.06, 6.657], [9.625, 9.253, 8.879], [3.849, 4.716, 11.02], [6.709, 0.592, 10.857], [9.506, 4.908, 10.93], [2.173, 6.873, 7.46], [5.949, 8.57, 9.504], [4.865, 4.88, 2.141], [0.047, 0.84, 1.435], [6.58, 5.854, 10.101], [10.497, 0.893, 7.909], [3.324, 1.743, 10.511], [1.872, 10.944, 11.215], [2.806, 8.571, 11.406], [5.94, 2.886, 5.845], [11.338, 3.664, 4.396], [5.407, 9.787, 0.579], [9.528, 11.152, 10.289], [0.004, 8.608, 6.708], [9.965, 1.13, 3.798], [2.888, 7.341, 2.51], [10.889, 6.481, 7.932], [1.847, 4.887, 3.168], [0.213, 8.864, 10.731], [9.109, 2.887, 6.157], [5.674, 0.199, 2.241], [2.322, 8.906, 5.04], [3.488, 2.452, 6.682], [1.754, 3.337, 0.439], [9.313, 10.123, 6.626], [3.99, 0.283, 4.226], [5.57, 2.187, 8.537], [8.467, 7.02, 8.347], [9.184, 7.36, 10.816], [10.707, 5.646, 1.995], [8.062, 1.369, 8.013], [6.571, 8.976, 5.05], [10.343, 9.683, 1.316], [6.104, 7.206, 6.936], [8.527, 4.409, 8.487], [6.54, 6.29, 4.531], [1.59, 4.595, 6.283], [1.611, 5.973, 0.386], [8.567, 7.756, 5.809], [11.2, 3.764, 7.965], [4.273, 6.671, 9.069], [4.536, 4.831, 7.128], [5.098, 6.988, 0.162], [0.678, 10.451, 3.412], [9.316, 2.367, 9.972], [5.374, 7.855, 2.645], [7.947, 9.508, 0.325], [5.8, 3.024, 11.344], [3.83, 4.075, 4.689], [4.783, 0.058, 6.801], [3.441, 9.954, 2.438], [4.699, 11.133, 9.504], [0.313, 1.564, 10.535], [1.705, 4.836, 9.528], [7.376, 0.385, 5.248], [3.099, 1.053, 1.804], [1.909, 1.86, 4.721], [8.751, 0.429, 1.347], [9.027, 10.067, 3.619], [3.835, 6.738, 5.288], [9.812, 2.869, 1.14], [4.064, 8.84, 7.325], [7.033, 10.549, 7.78], [7.397, 5.082, 1.145], [0.485, 7.825, 3.002]], "Si": [[1.722, 9.453, 10.572], [2.25, 4.655, 11.066], [5.482, 7.098, 9.994], [4.084, 0.058, 2.623], [4.527, 3.596, 6.106], [6.94, 7.436, 5.568]], "Ta": [[4.288, 8.508, 1.232], [7.032, 11.012, 0.925], [5.327, 9.926, 8.297], [5.588, 4.824, 0.46], [1.1, 6.275, 2.165], [10.542, 11.021, 2.612], [9.239, 4.621, 1.335], [9.164, 11.208, 8.336], [9.757, 8.037, 7.363], [4.223, 6.717, 7.123], [9.739, 9.087, 10.988], [3.15, 0.754, 5.841], [0.933, 5.355, 7.92], [9.533, 2.93, 8.109], [8.072, 10.124, 5.164], [1.863, 1.355, 0.29], [1.855, 3.717, 4.681], [5.159, 1.594, 10.177], [9.683, 2.859, 4.379], [10.069, 1.391, 11.364]], "Ti": [[8.442, 5.882, 9.728], [1.904, 8.991, 3.402]]}}, "structure_relaxed_by_dft": {"cubic_cell_side_angstrom": 11.393, "positions_angstrom": {"Hf": [[6.379, 1.222, 6.786], [4.677, 6.2, 3.569], [1.703, 9.114, 7.037]], "O": [[8.803, 4.025, 3.241], [1.659, 9.462, 8.969], [1.795, 11.113, 6.577], [9.652, 9.184, 8.977], [3.921, 4.661, 10.842], [6.801, 0.544, 10.848], [9.587, 4.831, 10.83], [2.086, 6.948, 7.49], [6.12, 8.473, 9.492], [4.866, 4.83, 2.069], [0.094, 0.794, 1.428], [6.557, 5.73, 10.021], [10.702, 0.944, 7.927], [3.393, 1.572, 10.444], [1.818, 10.852, 11.195], [2.911, 8.524, 11.244], [5.862, 2.874, 5.83], [11.312, 3.696, 4.628], [5.448, 9.748, 0.573], [9.754, 11.012, 10.418], [11.283, 8.464, 6.551], [10.05, 1.238, 3.765], [2.941, 7.289, 2.486], [10.81, 6.55, 8.12], [1.794, 4.861, 3.242], [0.257, 8.648, 10.935], [8.969, 2.794, 6.184], [5.668, 0.174, 2.271], [2.309, 8.929, 5.055], [3.234, 2.697, 6.377], [1.887, 3.283, 0.424], [9.284, 10.144, 6.793], [3.878, 0.185, 4.203], [5.647, 2.212, 8.503], [8.373, 6.929, 8.297], [9.092, 7.276, 10.837], [10.718, 5.695, 1.904], [8.075, 1.096, 7.992], [6.539, 9.036, 4.752], [10.299, 9.578, 1.472], [5.869, 7.612, 6.894], [8.383, 4.295, 8.505], [6.394, 6.293, 4.654], [1.567, 4.738, 6.324], [1.745, 5.916, 0.418], [8.367, 7.911, 5.895], [11.063, 3.82, 7.932], [4.288, 6.747, 9.004], [4.534, 4.926, 7.061], [5.132, 6.919, 0.133], [0.758, 10.46, 3.426], [9.272, 2.153, 9.9], [5.423, 7.735, 2.578], [7.973, 9.453, 0.402], [5.821, 2.912, 11.326], [3.887, 4.249, 4.582], [4.587, 0.34, 6.73], [3.461, 9.869, 2.38], [4.941, 11.021, 9.314], [0.346, 1.649, 10.532], [1.697, 4.792, 9.506], [7.382, 0.498, 5.153], [3.119, 1.018, 1.785], [1.837, 1.865, 4.517], [8.778, 0.396, 1.426], [9.169, 10.121, 3.879], [3.747, 6.818, 5.227], [9.798, 2.875, 1.143], [3.804, 8.924, 7.343], [6.771, 10.343, 7.2], [7.427, 5.082, 1.063], [0.549, 7.794, 3.042]], "Si": [[1.685, 9.352, 10.57], [2.325, 4.615, 11.012], [5.529, 7.024, 9.944], [4.072, 0.009, 2.611], [4.516, 3.704, 6.011], [6.765, 7.583, 5.519]], "Ta": [[4.337, 8.432, 1.2], [7.042, 10.958, 0.984], [5.356, 9.633, 8.177], [5.608, 4.729, 0.4], [1.151, 6.243, 2.175], [10.528, 10.983, 2.697], [9.256, 4.644, 1.295], [9.421, 11.229, 8.456], [9.656, 8.055, 7.41], [4.016, 6.773, 7.068], [9.753, 8.981, 11.086], [3.007, 0.798, 5.744], [0.85, 5.382, 7.965], [9.454, 2.889, 8.09], [7.987, 10.157, 5.294], [1.901, 1.304, 0.274], [1.892, 3.71, 4.786], [5.231, 1.487, 10.1], [9.666, 2.906, 4.425], [10.102, 1.367, 0.024]], "Ti": [[8.439, 5.817, 9.712], [1.926, 8.985, 3.405]]}}, "run_times": ["melt and quench on the learned potential PET-MAD-S 1.6 (with VASP's single points, to correct its pressure), 6 runs (96 to 103 atoms): 5,607 to 11,874 s each on 4 vCPUs (AMD EPYC, Intel Xeon).", "r²SCAN+rVV10 relaxation in VASP, 6 runs (96 to 103 atoms): 792 to 3,011 s each on 16 vCPUs (AMD EPYC, Intel Xeon).", "r²SCAN response to a field in VASP, 4 runs (96 to 103 atoms): 2,126 to 3,238 s each on 16 vCPUs (AMD EPYC).", "r²SCAN+rVV10 force constants in VASP, 4 runs (96 to 103 atoms): 618 to 913 s each on 16 vCPUs (AMD EPYC, Intel Xeon).", "r²SCAN+rVV10 elastic constants in VASP, 6 runs (96 to 103 atoms): 1,070 to 2,838 s each on 16 vCPUs (AMD EPYC, Intel Xeon).", "HSE06 levels in VASP, 4 runs (96 to 103 atoms): 243 to 475 s each on 16 vCPUs (AMD EPYC).", "r²SCAN optical spectrum in VASP, 4 runs (96 to 103 atoms): 572 to 997 s each on 16 vCPUs (AMD EPYC).", "r²SCAN response to a field in VASP (again, by damped steps, as the Born charges had missed their sum rule) (103 atoms): 5,249 s on 16 vCPUs (AMD EPYC)."]}